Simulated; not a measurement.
{"formula": "YSc4Ga5", "space_group": "P4/mmm", "property": "optical response and colour of a metal", "method": {"name": "r²SCAN", "program": "dft", "known_error": "In our tests on 21 metals, its reflectance near 633 nm missed the measured one by 4 percentage points in the median, but by 19 to 28 in copper, TiN and AuAl₂, and in an earlier test by 38 in VN."}, "notes": ["The spectrum is that of independent particles, without local fields or spin–orbit coupling. The free electrons' damping isn't calculated, but taken as 0.1 eV. The transitions between bands are smeared by 0.1 eV, and their lifetimes, which would smooth peaks and dips, are left out.", "A reflectance is a flat surface's at normal incidence, and the colour is that of its mirror reflection in daylight. They and ε are means over polarisations. The film is free-standing and has that mean ε, and the sunlight is AM1.5G. The sphere is far smaller than the wavelength, and a value for a range is a mean over photon energy.", "The lowest plasmon is taken as the first energy at which ε₁ rises through zero with an ε₂ under 2, or under 5 if that zero is sharp. The strongest peak of energy loss can lie far higher. Over 8 eV ε₁ often grazes zero, so the plasmon can be many eV wide, and another zero could have counted. Its energy hasn't been tested against measurement."], "values": {"unscreened_plasma_energy_of_free_electrons_eV": 3.58, "least_unscreened_plasma_energy_over_polarisations_eV": 2.97, "polarisation_of_plasmon_and_onset": "across c", "lowest_plasmon_eV": 14.22, "interband_onset_eV": null, "reflectance_percent": {"450 nm": 58, "550 nm": 58, "633 nm": 59, "650 nm": 59}, "permittivity_at_633_nm": {"ε1": -1.1, "ε2": 26}, "interband_ε2": {"0.5 eV": 18, "0.75 eV": 19, "1 eV": 30, "1.25 eV": 41, "1.5 eV": 36, "2 eV": 26, "3 eV": 15, "5 eV": 7.7}, "plasmonic_quality_−ε1/ε2_at_633_nm": 0.04, "colour_CIELAB": {"L*": 81, "a*": 1, "b*": 0, "C*": 1}, "sunlight_absorbed_by_an_opaque_piece_percent": 41, "daylight_through_a_10_nm_film_percent": 18, "width_of_hyperbolic_range_eV": 0.0, "absorption_of_a_small_sphere_in_water_um2_per_um3": {"400 to 700 nm": 13, "700 to 1350 nm": 3.5}, "mean_interband_ε2_from_800_to_2500_nm": 29}, "structure": {"cell": {"a": 3.393, "c": 16.859}, "sites": [["Y", "1a", 0, 0, 0], ["Sc", "2g", 0, 0, 0.2095], ["Sc", "2g", 0, 0, 0.4034], ["Ga", "1d", 0.5, 0.5, 0.5], ["Ga", "2h", 0.5, 0.5, 0.1139], ["Ga", "2h", 0.5, 0.5, 0.3068]], "relaxed_in": "r²SCAN", "starting_structure": "a calculated one from the Alexandria database"}, "ground_state": {"method": "r²SCAN", "program": "dft", "energy_above_hull_meV_per_atom": 74, "magnetic_order": "none"}, "notes_on_the_results": {"notes": ["The free electrons' plasma energy is 3.58 eV (3.8 across c and 3.0 along c). The plasmon is given for light polarised across c, where the crystal conducts best. That polarisation's ε₁ first rises through zero at 0.63 eV, but with an ε₂ of 22 that is too damped to count as a plasmon. The lowest zero that is sharp, or has little loss, is the plasmon at 14.22 eV.", "Up to 8 eV, the mean ε₂ of the transitions between bands has local peaks of 41 at 1.3 eV and 10 at 5.8 eV. For light polarised across c, the ε₂ of the transitions between bands is already over 1 at 0.3 eV, the lowest energy that is looked at, so no onset is given. A clear window, in which it stays under 1 just above the plasmon, is looked for only where the plasmon lies under 5 eV.", "At 633 nm, by axis, ε is −2.0 + 26i across c and 0.70 + 28i along c.", "The absorption of a small sphere of it in water has no strong, clear peak between 0.5 and 5 eV, but rises to 61 μm² per μm³ by 5 eV. The sphere's plasmon needs ε₁ near −3.5 and a small ε₂.", "From 1.65 eV to 2.00 eV, ε₁ is negative for one polarisation and positive for another. But to count as hyperbolic it has to be larger in size than ε₂ in both, and no such range is 0.05 eV wide. Within that stretch it comes nearest at 1.84 eV, where ε is −1.6 + 28i across c and 1.6 + 28i along c."]}, "run_times": {"this_property": ["r²SCAN single point with independent-particle optics (10 atoms, 324 k-points, 162-point k-mesh for the optics, 145 bands, k·p interpolation between the k-points): 1.7 min on 4 vCPUs (AMD EPYC)."]}}